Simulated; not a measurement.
{"formula": "KCdPuBr6", "space_group": "P-31c", "property": "refractive index and optical absorption", "method": {"name": "r²SCAN+rVV10 by independent particles, moved to HSE06's gap, without excitons, local fields, phonons or spin–orbit coupling", "program": "dft", "known_error": "We have no test on magnets, and in our tests on 54 other crystals with direct gaps over 1.2 eV, it missed the refractive index measured below the gap by 3% on average."}, "notes": ["Spin–orbit coupling, which is left out, splits a partly filled f shell, and may change the gap and this spectrum markedly.", "The onsets share the error of HSE06's gap. We have no test on such magnets, and in our tests on four magnetic dioxides of actinides HSE06 missed the measured gap by 0.3 eV on average.", "The remaining notes are on the crystal's structure and ground state.", "A partly filled 5f shell has several states in r²SCAN, and a calculation can end in one that is up to 0.1 eV per atom above the lowest, with another gap and another ranking of the magnetic orders.", "r²SCAN puts the filled 5f levels of plutonium too high and the empty ones too low, so the real gap may be much wider than r²SCAN's, as it was by 1.5 to 2 eV in our tests of three dioxides.", "With spin–orbit coupling a gap in r²SCAN+rVV10 is usually too narrow, so it needn't be nearer the real one than the gap without.", "r²SCAN+rVV10 can choose the wrong magnetic order, or give one to a crystal that really has none."], "caution": "Some of these results are doubtful; see the notes after them.", "structure": {"cell": {"a": 7.291, "c": 13.714}, "sites": [["K", "2b", 0, 0, 0], ["Cd", "2c", "1/3", "2/3", 0.25], ["Pu", "2d", "2/3", "1/3", 0.25], ["Br", "12i", 0.0105, 0.3716, 0.1318]], "relaxed_in": "r²SCAN+rVV10", "starting_structure": "a calculated one from the Alexandria database"}, "values": {"refractive_index_at_long_wavelengths": 1.73, "electronic_permittivity": 3.0, "refractive_index_at_589_nm": 1.76, "refractive_index_at_589_nm_by_polarisation": {"across c": 1.77, "along c": 1.74}, "birefringence_at_long_wavelengths": 0.028, "birefringence_at_589_nm": 0.032, "abbe_number": 40, "onset_of_direct_absorption_at_1_per_μm_eV": 5.13, "onset_above_band_gap_eV": 1.68, "onset_of_direct_absorption_at_10_per_μm_eV": 5.35, "direct_absorption_at_589_nm_per_μm": 0, "efficiency_of_an_ideal_solar_cell_0.5_μm_thick_by_direct_absorption_percent": 0.2}, "ground_state": {"method": "r²SCAN+rVV10", "program": "dft", "energy_above_hull_meV_per_atom": 49, "magnetic_order": "ferromagnetic", "kind_of_order_is_decided_in_this_method": false}, "notes_on_the_results": {"notes": ["Every transition is moved up by 2.40 eV, which makes the least direct gap 3.50 eV, as in HSE06. The band gap in HSE06 is 3.45 eV, and without phonons nothing is absorbed between the two.", "The transition across r²SCAN+rVV10's least direct gap, at M, is forbidden or nearly so: its Kane energy 2|p|²/m is under 0.01 eV. No transition at that point up to 3.0 eV higher has a mean Kane energy of 1 eV.", "Direct absorption that is under 1 per μm, but can still matter in a thick piece, begins at the least direct gap of 3.50 eV.", "Some polarisation reaches 1 per μm at 3.77 eV, but from 4.43 to 5.12 eV none does, and only at 5.28 eV do they all. By axis, it is first reached at 5.12 eV across c and 5.26 eV along c. In between, the strongest absorption falls back to 0.00 per μm, at 4.62 eV.", "Up to 10 eV, the mean ε₂, smoothed by 0.1 eV, has peaks of 0.76 at 5.4 eV, 0.86 at 6.3 eV, 2.3 at 7.4 eV and 3.8 at 8.8 eV.", "The shift exceeds the gap that it corrects, so the strength of the absorption near the edge is uncertain. Where that absorption is strong, the index is uncertain too, even at long wavelengths. In a magnet one shift for all transitions is crude, and those within an ion's own shell, which colour many such crystals, are missing. Its magnetic order, with its orbitals, has less symmetry than the given structure, and so adds to any difference between polarisations. Domains, or warmth, would average that part out. With Pu, spin–orbit coupling could lower the edge by anything from almost nothing to about 1.2 eV, and no value from this spectrum is corrected for that. If p, d or f levels of Pu form a band edge, spin–orbit coupling mixes them, which can brighten a weak or forbidden transition, though not one that parity forbids, and can shrink the spread between polarisations. r²SCAN+rVV10 misplaces the f levels of Pu, so the transitions from or to them are unreliable.", "The order of its spins splits polarisations that the given structure makes alike, so the spread of the onsets is unsure, and the birefringence may owe something to that order.", "A weaker band lies below the main absorption, and the onset at 1 per μm may be either's.", "The remaining notes are on the crystal's structure and ground state.", "The ground state's moments on plutonium are the spins alone, without the orbital moments that spin–orbit coupling brings. The real moments on plutonium, and their order, may be quite different, or they may vanish.", "The magnetic order is undecided, since the lowest states are too close to rank with confidence. The spins lie 7.3 Å or more apart and hardly couple, so they would be paramagnetic at all but the lowest temperatures.", "A distortion to a lower symmetry strains the crystal by up to 0.3% and shifts atoms by up to 0.02 Å, which is averaged out in the structure that is given."]}, "run_times": {"this_property": ["HSE06 single point with band energies (18 atoms, 12 k-points, bands at 3 k-points, spin-polarised): 17 min on 16 vCPUs (Intel Xeon).", "HSE06 single point with band energies (18 atoms, 12 k-points, bands at 3 k-points, spin-polarised): 11 min on 32 vCPUs (AMD EPYC).", "PBEsol+U single point, 2 runs (18 atoms, 4 k-points, spin-polarised): 8 to 11 s each on 4 vCPUs (AMD EPYC).", "PBEsol+U search for the lowest filling of the orbitals (18 atoms, 4 k-points, spin-polarised, light settings): 1.8 min on 4 vCPUs (AMD EPYC).", "r²SCAN+rVV10 single point with independent-particle optics, 2 runs (18 atoms, 60 k-points, spin-polarised): 2.2 min (1 k-point for the optics, 55 empty bands) and 33 min (132 empty bands, k·p interpolation between the k-points) on 16 vCPUs (Intel Xeon).", "Together these used 20 vCPU-hours."]}}